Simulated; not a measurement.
{"formula": "TaWO6", "space_group": "Fm-3m", "property": "electric field gradients and quadrupole couplings", "method": {"name": "r²SCAN", "program": "dft", "known_error": "In our tests on 74 crystals, none a known magnet or with a U, 83 quadrupole couplings lay typically 10% from the measured ones, but small ones can be far off, and in four salts with nearly degenerate d orbitals Fe's Mössbauer splittings were mostly 1.6 to 3 times too large."}, "notes": ["The gradients are for atoms at rest. Vzz is the tensor's principal value of largest size. A coupling is the size of eQVzz/h, for the isotope's tabulated quadrupole moment Q (Stone, IAEA, INDC(NDS)-0833, 2021).", "Spin–orbit coupling is left out, which can move the gradients at and beside Ta and W. In our tests it moved some heavy elements' by next to nothing, and Bi's in Bi₂Se₃ by over half.", "The gradients are those of the magnetic state, whose order, uneven filling of the orbitals or slight distortion can give a site a gradient or an asymmetry that the structure's symmetry forbids. Where it makes a site's atoms differ, the largest is given. An NQR line leaves out the hyperfine field of that order, which would split it.", "The remaining notes are on the crystal's structure and ground state.", "Without a U, r²SCAN can turn an insulating oxide or halide with moments into a metal.", "r²SCAN can give a metal moments that are too large, or that the real one lacks, and can choose the wrong order."], "structure": {"cell": {"a": 7.719}, "sites": [["Ta", "4a", 0, 0, 0], ["W", "4b", 0.5, 0.5, 0.5], ["O", "24e", 0.2544, 0, 0]], "relaxed_in": "r²SCAN", "starting_structure": "a calculated one from the Alexandria database"}, "values": {"sites": {"Ta": {"Vzz_1e21_V_per_m2": 0.0}, "W": {"Vzz_1e21_V_per_m2": 0.0}, "O": {"Vzz_1e21_V_per_m2": 0.26, "asymmetry": 0.0, "Vzz_axis": "along ⟨100⟩ (along its bonds to Ta and W)", "isotope": "17O", "quadrupole_coupling_size_MHz": 0.159, "highest_NQR_line_MHz": 0.048}}}, "ground_state": {"method": "r²SCAN", "program": "dft", "energy_above_hull_meV_per_atom": 160, "magnetic_order": "ferromagnetic"}, "notes_on_the_results": {"notes": ["Among the atoms of O, Vzz lies along 3 different directions.", "By Löwdin's projections, O's p orbital along the axis of Vzz holds 1.62 electrons, and the two across it 1.61 each on average. These counts move charge from anions to cations, so they compare only between sites with like neighbours, and to about 0.03 electron. In our tests an imbalance of under 0.2 electron followed the gradient poorly."]}, "run_times": {"this_property": ["r²SCAN single point with electric field gradients (8 atoms, 15×15×15 k-mesh, spin-polarised): 21 s on 16 vCPUs (AMD EPYC).", "r²SCAN single point with electric field gradients (8 atoms, 12×12×12 k-mesh, spin-polarised): 34 s on 4 vCPUs (AMD EPYC).", "r²SCAN single point (8 atoms, 9×9×9 k-mesh, spin-polarised): 19 s on 4 vCPUs (AMD EPYC).", "Together these used 9.1 vCPU-minutes."]}}